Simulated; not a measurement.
{"material": "amorphous SiO₂/largely crystalline HfO₂ with an oxide layer of 75% Lu and 25% Nb", "family": "dipole layers between amorphous silica and largely crystalline hafnia", "design": {"dopant": "Lu", "codopant": "Nb", "share": 25}, "added_cations_1e14_per_cm2": {"Lu": 5.44, "Nb": 1.81}, "method": "Learned potentials made this structure. NEP89 quenched the two films, and PET-MAD relaxed them, and then, with every mass set to 25 u, melted the middle of the stack at 5000 K, held it at 3200 K for 4.5 ps, cooled it to 1400 K in 9 ps and then to 100 K, and relaxed it. r²SCAN at 500 eV (PAW, Γ point, dipole correction) then relaxed it for up to 12 steps, towards 0.12 eV/Å. Atoms tagged 0 stayed where the potentials put them, and those tagged 2 moved as one body. The undoped stacks' and crystalline oxides' values were calculated beforehand in the DFT code, with the same PAW files. A threshold shift is the vacuum step of a blank, which is the same stack with a layer of HfO₂, less this stack's.", "check_against_measurements": "This method missed its check: for six elements, differences between mean shifts were 0.32 V off, where 0.25 was allowed and predicting no change gives 0.44. That supports a large change's direction, and not its size. The other quantities are unchecked. No measured shift was compared for Lu. No measured shift was compared for Nb.", "limits": "There is no silicon channel, gate metal or fixed charge, and the layer was put at the interface by hand. The potentials have no explicit long-range electrostatics. PET-MAD's energies favour large dipoles more than r²SCAN's do, so it probably exaggerates differences between layers. The slab's free faces can set its gap. The melt's height is fixed by an assumed volume for each oxide, which the added thickness mostly repeats.", "note": "This is one small glass. Its step scatters from glass to glass by 0.6 to 1.2 V, depending on the layer, so only the mean of many is a prediction. A state's shares are as the DFT code divides it among the atoms, and another division would give other shares.", "zero_of_the_shifts": "The blank only adds HfO₂ to HfO₂, which should shift nothing, yet its vacuum step lies 0.26 ± 0.05 V from that of the stack with no layer, for an unknown cause. So the zero of these shifts is unsure by about that much, and those from the blank were mostly more negative than the measured ones. This layer's mean shift is negative from the blank and positive from the stack with no layer, so the calculation doesn't show which way it moves a threshold.", "threshold_shift_of_all_cells_V": {"mean": -0.088, "standard_error": 0.078, "cells": 126, "mean_from_the_stack_with_no_layer": 0.186}, "r2SCAN": {"vacuum_step_hafnia_less_silica_eV": -2.327, "slab_gap_eV": 3.488, "highest_filled_state_shares": {"O": 0.91, "Si": 0.03, "Hf": 0.0, "Lu": 0.06, "Nb": 0.0}, "lowest_empty_state_shares": {"O": 0.34, "Si": 0.0, "Hf": 0.13, "Lu": 0.02, "Nb": 0.51}, "threshold_shift_V": 1.329, "largest_force_left_eV_per_angstrom": 0.083, "dopants": {"Lu": {"effective_coordination_number": 5.28, "oxygen_bond_angstrom": 2.198, "share_of_its_oxygens_on_Si": 0.65, "share_of_its_oxygens_on_Hf": 0.23}, "Nb": {"effective_coordination_number": 4.58, "oxygen_bond_angstrom": 1.93, "share_of_its_oxygens_on_Si": 0.27, "share_of_its_oxygens_on_Hf": 0.45}}, "Si_O_Si_bridges": 40, "oxygens_on_one_Si": 16, "O_O_bonds": 0}, "structure_from_the_learned_potentials": {"cell_angstrom": [10.5, 10.5, 29.0], "elements": "O O Si Si Si Si O Si O O O Si O O O O O O O O Si Si Si Si O O O O O O O Si O O O O O O Si O Si O O O Si Si Si Si O O Si Si Si O O O Si O O O O O O Si Si Si O O O O O O Hf O O O Hf O Hf O O Hf Hf O Hf O O O O Hf O Hf Hf O O O O O O O O O O O O O O O O Hf O O Hf Hf O Hf O O O O Hf Hf Hf O Hf Hf Hf Hf O O O O O O Hf O O O O Hf Hf O O Hf Lu Lu Lu Nb O O O O O O O O Lu O Nb O O O Lu O Lu O", "tags": "0100001111100111010100100100001000100110110110111110111110110001001100001121112222212221222111221122212121111112122221121212122112112221121121211111111111111111111111", "positions_angstrom": [[1.488, 1.186, 6.809], [3.495, 1.548, 9.505], [5.208, 3.607, 6.153], [2.001, 6.512, 8.374], [0.108, 1.765, 7.503], [2.524, 10.424, 6.583], [3.592, 4.433, 14.362], [5.309, 2.084, 12.528], [1.916, 3.504, 10.515], [3.369, 9.696, 12.691], [6.541, 3.3, 12.399], [10.142, 4.735, 7.803], [2.964, 9.984, 8.102], [9.245, 7.294, 9.595], [4.579, 9.735, 10.226], [5.995, 0.947, 11.688], [0.076, 7.246, 5.009], [2.391, 9.522, 16.318], [6.92, 10.474, 6.021], [7.815, 4.476, 15.08], [5.449, 0.636, 6.355], [6.545, 5.991, 6.294], [3.618, 6.4, 10.719], [3.738, 6.014, 6.018], [5.057, 3.62, 7.769], [6.594, 4.095, 10.002], [7.717, 6.801, 5.539], [5.443, 2.107, 5.676], [2.614, 6.814, 5.185], [1.752, 9.341, 5.651], [2.788, 5.575, 11.825], [5.653, 4.68, 8.833], [9.348, 0.839, 6.994], [1.266, 7.563, 7.378], [7.88, 9.002, 10.941], [9.539, 5.99, 6.983], [3.376, 6.123, 7.603], [4.465, 7.541, 11.426], [9.366, 5.806, 10.274], [9.103, 8.836, 6.124], [4.557, 9.151, 11.78], [0.126, 1.744, 9.112], [10.342, 3.314, 7.023], [9.456, 1.189, 11.575], [6.776, 4.648, 11.526], [9.23, 7.217, 5.938], [2.709, 2.114, 10.787], [8.855, 3.253, 15.456], [4.538, 5.413, 9.802], [9.196, 4.657, 9.13], [0.03, 0.782, 10.424], [4.172, 0.146, 8.98], [1.483, 4.642, 11.619], [8.156, 5.608, 11.396], [0.137, 10.434, 14.128], [5.246, 2.135, 14.125], [9.812, 9.113, 14.62], [7.96, 9.428, 8.218], [1.482, 1.045, 11.203], [10.132, 9.812, 9.823], [6.523, 4.466, 5.727], [3.907, 4.44, 5.59], [3.986, 0.092, 5.836], [8.77, 8.89, 9.607], [1.427, 7.761, 5.761], [8.323, 10.082, 6.792], [7.451, 5.135, 18.569], [2.454, 7.087, 9.783], [5.176, 6.732, 5.828], [1.083, 5.178, 8.414], [6.45, 5.825, 7.945], [5.37, 0.556, 7.975], [7.573, 1.378, 19.85], [5.791, 4.85, 16.617], [7.508, 4.226, 22.168], [2.285, 0.711, 20.186], [5.745, 9.326, 18.629], [0.783, 3.252, 18.857], [7.509, 8.007, 23.547], [0.514, 6.76, 21.966], [4.009, 4.232, 22.178], [5.759, 5.343, 22.452], [4.007, 8.01, 23.553], [9.102, 8.06, 19.572], [5.759, 0.098, 22.46], [0.509, 4.231, 22.178], [9.258, 1.461, 23.94], [4.04, 8.321, 18.267], [2.258, 1.466, 23.947], [4.008, 2.762, 23.571], [5.759, 1.463, 23.938], [0.556, 7.033, 19.865], [7.491, 6.792, 19.815], [3.894, 5.717, 18.308], [2.259, 9.158, 23.984], [2.258, 3.91, 23.991], [2.693, 3.058, 16.72], [0.667, 8.257, 18.093], [9.255, 3.906, 23.989], [0.511, 9.485, 22.168], [4.001, 1.513, 21.984], [5.823, 8.081, 20.148], [2.257, 6.716, 23.931], [0.483, 0.326, 18.279], [7.507, 1.508, 21.982], [10.459, 3.508, 15.182], [9.362, 9.137, 16.23], [5.649, 5.547, 20.299], [6.075, 2.594, 19.292], [5.452, 4.407, 18.603], [7.54, 10.448, 18.341], [3.997, 6.761, 21.967], [9.438, 9.528, 18.17], [0.51, 8.008, 23.552], [5.761, 9.154, 23.979], [2.259, 0.104, 22.465], [7.509, 9.481, 22.161], [6.901, 7.622, 17.832], [0.527, 5.687, 18.374], [4.007, 9.485, 22.168], [2.38, 9.607, 18.224], [0.508, 2.761, 23.572], [4.169, 1.566, 19.83], [9.26, 6.711, 23.919], [0.388, 1.589, 19.85], [9.259, 5.342, 22.451], [2.258, 5.348, 22.456], [3.867, 7.013, 19.874], [5.794, 0.254, 20.341], [5.762, 3.908, 23.99], [9.281, 5.611, 20.316], [3.686, 3.348, 19.177], [5.757, 6.714, 23.918], [0.51, 1.513, 21.985], [7.508, 2.759, 23.568], [2.222, 5.68, 20.312], [9.317, 0.253, 20.305], [9.257, 9.151, 23.977], [1.071, 3.91, 12.973], [9.424, 4.324, 18.516], [9.26, 0.098, 22.461], [5.931, 9.114, 12.676], [7.507, 6.755, 21.964], [2.254, 4.489, 18.079], [10.5, 2.013, 13.447], [7.708, 0.08, 12.393], [2.279, 10.254, 14.374], [7.273, 6.136, 16.46], [2.228, 8.265, 20.026], [2.004, 1.84, 14.366], [9.027, 2.764, 19.814], [0.362, 7.896, 14.516], [8.748, 3.078, 17.084], [1.806, 5.343, 16.216], [3.819, 2.421, 11.927], [0.24, 5.562, 11.074], [7.15, 7.472, 12.817], [8.578, 2.02, 14.414], [2.11, 3.68, 15.045], [4.205, 0.298, 18.306], [5.989, 5.629, 12.548], [8.498, 8.97, 13.685], [0.488, 6.941, 16.359], [6.839, 6.977, 14.931], [5.698, 4.198, 14.394], [9.117, 5.997, 16.796]]}, "structure_after_r2SCAN": {"cell_angstrom": [10.5, 10.5, 29.0], "elements": "O O Si Si Si Si O Si O O O Si O O O O O O O O Si Si Si Si O O O O O O O Si O O O O O O Si O Si O O O Si Si Si Si O O Si Si Si O O O Si O O O O O O Si Si Si O O O O O O Hf O O O Hf O Hf O O Hf Hf O Hf O O O O Hf O Hf Hf O O O O O O O O O O O O O O O O Hf O O Hf Hf O Hf O O O O Hf Hf Hf O Hf Hf Hf Hf O O O O O O Hf O O O O Hf Hf O O Hf Lu Lu Lu Nb O O O O O O O O Lu O Nb O O O Lu O Lu O", "tags": "0100001111100111010100100100001000100110110110111110111110110001001100001121112222212221222111221122212121111112122221121212122112112221121121211111111111111111111111", "positions_angstrom": [[1.488, 1.186, 6.809], [3.469, 1.528, 9.489], [5.208, 3.607, 6.153], [2.001, 6.512, 8.374], [0.108, 1.765, 7.503], [2.524, 10.424, 6.583], [3.62, 4.236, 14.198], [5.333, 1.975, 12.367], [1.931, 3.505, 10.477], [3.276, 9.561, 12.546], [6.589, 3.177, 12.282], [10.142, 4.735, 7.803], [2.964, 9.984, 8.102], [9.236, 7.274, 9.606], [4.564, 9.663, 10.172], [6.003, 0.875, 11.474], [0.076, 7.246, 5.009], [2.289, 8.99, 16.155], [6.92, 10.474, 6.021], [7.861, 4.172, 14.91], [5.449, 0.636, 6.355], [6.545, 5.991, 6.294], [3.637, 6.368, 10.716], [3.738, 6.014, 6.018], [5.057, 3.62, 7.769], [6.628, 4.051, 9.938], [7.717, 6.801, 5.539], [5.443, 2.107, 5.676], [2.614, 6.814, 5.185], [1.752, 9.341, 5.651], [2.783, 5.574, 11.831], [5.653, 4.68, 8.833], [9.348, 0.839, 6.994], [1.266, 7.563, 7.378], [7.842, 8.979, 10.939], [9.539, 5.99, 6.983], [3.376, 6.123, 7.603], [4.584, 7.477, 11.396], [9.377, 5.789, 10.272], [9.103, 8.836, 6.124], [4.554, 9.11, 11.716], [0.126, 1.73, 9.108], [10.342, 3.314, 7.023], [9.412, 1.114, 11.504], [6.805, 4.563, 11.464], [9.23, 7.217, 5.938], [2.683, 2.099, 10.759], [8.844, 2.901, 15.271], [4.536, 5.363, 9.814], [9.207, 4.641, 9.132], [0.006, 0.73, 10.374], [4.172, 0.146, 8.98], [1.495, 4.614, 11.604], [8.154, 5.556, 11.372], [0.165, 10.165, 13.99], [5.338, 1.936, 13.967], [9.783, 8.856, 14.442], [7.96, 9.428, 8.218], [1.437, 1.047, 11.203], [10.134, 9.757, 9.794], [6.523, 4.466, 5.727], [3.907, 4.44, 5.59], [3.986, 0.092, 5.836], [8.74, 8.87, 9.613], [1.427, 7.761, 5.761], [8.323, 10.082, 6.792], [7.495, 4.793, 18.347], [2.48, 7.076, 9.789], [5.176, 6.732, 5.828], [1.083, 5.178, 8.414], [6.45, 5.825, 7.945], [5.37, 0.556, 7.975], [7.588, 1.02, 19.612], [5.838, 4.563, 16.422], [7.536, 3.842, 21.94], [2.311, 0.321, 19.969], [5.769, 8.958, 18.414], [0.809, 2.88, 18.629], [7.537, 7.623, 23.319], [0.541, 6.376, 21.738], [4.036, 3.848, 21.95], [5.787, 4.958, 22.224], [4.035, 7.626, 23.325], [9.118, 7.688, 19.419], [5.787, -0.286, 22.232], [0.536, 3.847, 21.95], [9.286, 1.077, 23.712], [4.068, 7.954, 18.06], [2.285, 1.082, 23.719], [4.036, 2.378, 23.343], [5.786, 1.079, 23.71], [0.558, 6.647, 19.653], [7.513, 6.434, 19.595], [3.937, 5.36, 18.086], [2.286, 8.774, 23.756], [2.286, 3.526, 23.763], [2.78, 2.783, 16.532], [0.654, 7.909, 17.966], [9.283, 3.522, 23.761], [0.539, 9.101, 21.94], [4.029, 1.129, 21.756], [5.841, 7.714, 19.944], [2.285, 6.332, 23.703], [0.513, -0.022, 18.063], [7.535, 1.124, 21.754], [10.45, 3.142, 15.049], [9.43, 8.846, 16.074], [5.683, 5.16, 20.075], [6.093, 2.214, 19.043], [5.491, 4.04, 18.367], [7.556, 10.09, 18.134], [4.024, 6.377, 21.739], [9.457, 9.179, 18.02], [0.538, 7.624, 23.324], [5.788, 8.77, 23.751], [2.286, -0.28, 22.237], [7.536, 9.097, 21.933], [6.955, 7.297, 17.654], [0.545, 5.328, 18.169], [4.035, 9.101, 21.94], [2.394, 9.215, 18.066], [0.536, 2.377, 23.344], [4.194, 1.199, 19.59], [9.288, 6.327, 23.691], [0.416, 1.227, 19.622], [9.286, 4.958, 22.223], [2.286, 4.964, 22.228], [3.909, 6.635, 19.651], [5.812, -0.117, 20.116], [5.789, 3.524, 23.762], [9.311, 5.22, 20.102], [3.718, 2.997, 18.997], [5.784, 6.33, 23.69], [0.538, 1.129, 21.757], [7.536, 2.375, 23.34], [2.256, 5.29, 20.093], [9.343, -0.123, 20.07], [9.285, 8.767, 23.749], [1.124, 3.79, 12.932], [9.457, 3.955, 18.298], [9.288, -0.286, 22.233], [5.858, 9.156, 12.708], [7.535, 6.37, 21.736], [2.281, 4.149, 17.903], [10.579, 1.774, 13.293], [7.669, 0.124, 12.49], [2.285, 10.004, 14.294], [7.364, 5.823, 16.244], [2.264, 7.879, 19.822], [2.054, 1.591, 14.227], [9.058, 2.386, 19.591], [0.218, 7.56, 14.241], [8.705, 2.716, 16.894], [1.802, 5.044, 16.032], [3.829, 2.375, 11.872], [0.237, 5.526, 11.1], [7.029, 7.443, 12.636], [8.554, 1.682, 14.202], [2.158, 3.45, 14.863], [4.199, -0.064, 18.068], [5.962, 5.497, 12.472], [8.406, 8.855, 13.604], [0.571, 6.734, 16.119], [6.911, 6.718, 14.759], [5.716, 4.026, 14.248], [9.197, 5.716, 16.581]]}, "run_times": ["melt and quench of 2 cells with the learned potential PET-MAD, 64 runs (166 atoms): 3,004 to 6,030 s each on 4 vCPUs (AMD EPYC).", "r²SCAN relaxation, 127 runs (166 atoms): 113 to 1,209 s each on 16 vCPUs (AMD EPYC, Intel Xeon).", "HSE06 single point, 4 runs (166 atoms): 428 to 587 s each on 16 vCPUs (AMD EPYC)."]}